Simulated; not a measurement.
{"formula": "Ce3PuN6", "space_group": "P-1", "property": "relaxed structure and formation energy", "method": {"name": "r²SCAN", "program": "dft", "known_error": "On compounds of Pa to Cm in our tests, with or without rVV10, it missed over 50 measured formation enthalpies by 0.07 to 0.08 eV per atom and 147 volumes by 2.2% on average."}, "notes": ["A learned potential took the relaxation's first steps, and DFT finished it. No distortion of lower symmetry was looked for, except any that an order of spins or orbitals brings, so the crystal may be unstable against one.", "The values with spin–orbit coupling rest on a further run, with no atom moved and the spins started along c. All the others leave it out. With Pa to Cm we haven't tested the coupling's effect on the formation energy against measurement, and it can differ much between functionals and between programs.", "The hull is built from a list of measured and predicted phases of these elements, in the same method. Most of those were relaxed by a learned potential and then loosely by DFT, which in a few left the potential's cell as it was.", "In our tests the cohesive energies of Th to Cm missed by up to 1 eV per atom.", "The density takes Pu's mass number as 244.", "A label such as Ce1 counts that element's sites, in the structure's order.", "The formation energy is relative to fcc Ce, distorted δ-Pu (not its usual form, antiferromagnetic in r²SCAN, unlike the real metal) and N₂ molecules.", "Our list of phases has no other structure of this formula, so none was compared.", "A partly filled 5f shell has several states in r²SCAN, and a calculation can end in one that is up to 0.1 eV per atom above the lowest, with another gap and another ranking of the magnetic orders. An order of the 5f electrons can distort a crystal far more here than it really does: in our tests it strained a cubic one by 3.5%.", "The moments on plutonium are the spins alone, without the orbital moment, which opposes the spin and is usually as large or larger. The real moments on plutonium, and their order, may be quite different, or they may vanish.", "Plutonium has no stable isotope, so this crystal is radioactive.", "With spin–orbit coupling a gap in r²SCAN is usually too narrow, so it needn't be nearer the real one than the gap without.", "r²SCAN can choose the wrong magnetic order, or give one to a crystal that really has none."], "caution": "Some of these results are doubtful; see the notes after them.", "values": {"formation_energy_eV_per_atom": -1.406, "energy_above_hull_meV_per_atom": 37, "cohesive_energy_eV_per_atom": 5.79, "band_gap_eV": 0.69, "gap_is_direct": false, "least_direct_gap_eV": 0.72, "density_g_per_cm3": 7.79, "volume_Å3_per_atom": 15.96, "magnetic_order": "ferromagnetic", "kind_of_order_is_decided_in_this_method": false, "net_moment_μB_per_formula_unit": 2.0, "formation_energy_with_spin_orbit_eV_per_atom": -1.455, "band_gap_with_spin_orbit_eV": 0.57, "dimensions_of_bonding": 3, "is_polar": false, "nearest_neighbours_Å": {"Pu–N": 2.02, "Ce–N": 2.3}, "neighbours": {"Ce1, Ce2 and Ce3": "6 N at 2.30 to 2.60 Å, 2 Pu at 3.45 to 3.58 Å and 4 Ce at 3.50 to 3.72 Å", "Pu1 and Pu2": "6 N at 2.02 to 2.27 Å and 6 Ce at 3.45 to 3.58 Å [PuN₆ octahedron, uneven bonds, angles 81 to 99°]", "N1, N2, N3, N4, N5 and N6": "1 Pu at 2.02 to 2.27 Å and 3 Ce at 2.30 to 2.60 Å"}, "lowest_mixture_of_other_formulas": [{"formula": "Ce2PuN4", "space_group": "Pbam", "share_of_atoms": 0.7, "formation_energy_eV_per_atom": -1.531, "structure_is_from": "Alexandria"}, {"formula": "Ce3N4", "space_group": "R-3m", "share_of_atoms": 0.233, "formation_energy_eV_per_atom": -1.582, "structure_is_by_analogy": true}, {"formula": "N2", "space_group": "Pa-3", "share_of_atoms": 0.067, "formation_energy_eV_per_atom": -0.016, "structure_is_from": "the Materials Project"}], "energy_above_that_mixture_meV_per_atom": 37}, "structure": {"cell": {"a": 6.756, "b": 6.86, "c": 6.897, "alpha": 91.42, "beta": 90.96, "gamma": 92.17}, "sites": [["Ce", "2i", 0.0555, 0.756, 0.5617], ["Ce", "2i", 0.2489, 0.4451, 0.9489], ["Ce", "2i", 0.441, 0.9442, 0.2532], ["Pu", "1a", 0, 0, 0], ["Pu", "1h", 0.5, 0.5, 0.5], ["N", "2i", 0.0303, 0.6908, 0.8967], ["N", "2i", 0.0933, 0.9652, 0.3066], ["N", "2i", 0.2146, 0.4454, 0.5732], ["N", "2i", 0.2886, 0.0851, 0.9666], ["N", "2i", 0.412, 0.8087, 0.5562], ["N", "2i", 0.4451, 0.5905, 0.1906]], "relaxed_in": "r²SCAN", "before_relaxation": {"source": "a calculated one from the Alexandria database", "space_group": "R-3", "cell": {"a": 9.82, "c": 11.513}, "sites": [["Ce", "18f", 0.0367, 0.2662, 0.2119], ["Pu", "3a", 0, 0, 0], ["Pu", "3b", 0, 0, 0.5], ["N", "18f", 0.0267, 0.1801, 0.8802], ["N", "18f", 0.0369, 0.2096, 0.4094]]}}, "notes_on_the_results": {"notes": ["Another state ties with parallel spins, which are shown by convention.", "The crystal's relaxation began in space group R-3 with 20 atoms in the primitive cell, and didn't keep that symmetry.", "Through its 6 N, each Ce shares edges with 4 Ce and 2 Pu, and corners with 4 Ce (Ce–N–Ce 115 to 126°) and 2 Pu. Through its 6 N, each Pu shares edges with 6 Ce, and corners with 6 Ce.", "The magnetic order is undecided, since the lowest states are too close to rank with confidence.", "The gap depends on the order: in r²SCAN and on the same k-points, another state, with opposed spins and no net moment, has a gap that is 0.13 eV wider.", "The starting structure's symmetry leaves electrons in a partly filled degenerate level, so strains that split it were tried too, and led to this state.", "Spin–orbit coupling, which the search of orders leaves out, splits an f shell's levels by itself, so the real crystal may gain nothing by distorting.", "The band gap is indirect, from the zone-boundary point k = (0, 0.5, −0.5) to the zone-boundary point k = (0.5, −0.5, 0). Both edges of the gap belong to the majority spin. The least direct gap within one spin lies at the zone-boundary point k = (0, 0.5, −0.5). r²SCAN puts the filled 5f levels of plutonium too high and the empty ones too low, so the real gap may be much wider than r²SCAN's. Here k is in the reciprocal axes of the conventional cell.", "Spin–orbit coupling changes the gap by at most a third, and on average narrows the direct gaps by under a third of the least one, so the bands are taken not to be inverted by it."]}, "run_times": {"relaxation_and_ground_state": ["The learned potential PET-OMat, first guess at the structure, which DFT may not use (20 atoms): 9 s on 4 vCPUs (AMD EPYC).", "r²SCAN single point, 2 runs (20 atoms, spin-polarised): 96 s (32 k-points) and 2.1 min (54 k-points, light settings) on 4 vCPUs (Intel Xeon).", "r²SCAN single point, 22 runs: from 16 s (20 atoms, 128 k-points, light settings) to 37 min (80 atoms, 32 k-points, spin-polarised) on 16 vCPUs, summing to 2.5 h.", "r²SCAN single point, 4 runs (spin-polarised, light settings): from 7.5 min (40 atoms, 64 k-points) to 44 min (80 atoms, 32 k-points) on 32 vCPUs (Intel Xeon), summing to 69 min.", "r²SCAN relaxation, 4 runs (spin-polarised): from 4.5 min (20 atoms, 128 k-points, 8 steps) to 3.0 h (80 atoms, 18 k-points, 27 steps) on 16 vCPUs (Intel Xeon), summing to 3.9 h.", "r²SCAN single point with band energies, 4 runs (20 atoms, spin-polarised): from 80 s (36 k-points, bands at 16 k-points) to 5.7 min (128 k-points, bands at 214 k-points) on 16 vCPUs, summing to 14 min.", "r²SCAN+SOC single point with band energies, 2 runs (20 atoms, 36 k-points): 15 min (bands at 16 k-points) and 54 min (with a search for the band edges over many further k-points) on 16 vCPUs (Intel Xeon).", "Together these used 162 vCPU-hours."]}}